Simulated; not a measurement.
{"film": "Ni2Si", "face": "δ-Ni₂Si(100)", "precursor": "Ni(Me-amd)2", "co_reactants": ["SiCl4", "H2"], "abbreviations": {"HMe-amd": "N,N'-dimethylacetamidine, C4H10N2", "Me-amd": "N,N'-dimethylacetamidinate, C4H9N2"}, "about": "A calculated cycle of thermal atomic layer deposition (ALD), in growth on one face of the film itself, so it says nothing of nucleation on another material. Its values are calculated, and use a measurement only where they say so. The precursor and the process may never have been tried, and volatility wasn't calculated. * marks an adsorbed species, (g) a gas and (s) a solid. Formulas show which atoms are joined, and no multiple bonds.", "caveat": "In rev-vdW-DF2's tests of this slab with Cl, CO and an adatom, a finer k-mesh than the energies' moved an energy of adsorption by up to 0.007 eV (0.5%), a wider cell (where the site was the same) by 0.009 eV (0.7%), and more held layers by 0.07 eV (5.0%), where the percentages are of those energies' mean size. The film is taken to be this form of the crystal, though it may grow in another, or be amorphous.", "series": ["Thermal ALD on δ-Ni₂Si(100) with SiCl4 and then H2, in which the metal's precursor changes", "Thermal ALD on δ-Ni₂Si(100) from Ni(Me-amd)2, in which the co-reactant changes", "Thermal ALD from Ni(Me-amd)2 and SiCl4 and then H2, in which the film or its face changes"], "conditions": "Ni(Me-amd)2 at 10 Pa for 2 s, then SiCl4 at 100 Pa for 10 s, then H2 at 100 Pa for 10 s, each followed by 5 s in vacuum.", "method": {"slab": "The slab was cut from the crystal at rev-vdW-DF2's lattice (a = 5.016, b = 3.715, c = 7.040 Å), and is 6.9 Å thick, with its lowest 44% of atoms held and Ni outermost. In rev-vdW-DF2 it had the lowest surface energy, by only 1 to 3%, of 57 endings of 9 low-index faces that aren't polar, each in its smallest cell, at chemical potentials midway between those of the film's equilibria with its two neighbouring solids.", "dft": "Plane-wave PAW DFT in our DFT code. Each adsorbed fragment and each step was calculated alone on a slab about 11 to 14 Å wide. Learned potentials proposed poses and paths, and rev-vdW-DF2 gave the structures and the adsorbates' harmonic vibrations. r²SCAN+rVV10, optB88-vdW and RPBE are single points on those. optB88-vdW is close kin to rev-vdW-DF2, so their agreement shows little. RPBE has no dispersion, and can leave a molecule unbound on those structures, which acts as a false barrier to its landing, so its kinetics means little for bulky precursors.", "network": "The steps were listed by rule: the loss of each ligand, the scissions of small fragments, chosen transfers of H and of ligands, and the ways to volatile products. A step outside that list may be faster. A metal complex or silane that any of our cycles doses is taken only in the pose in which it lands, even where a step makes it on the face. Some have a form that is lower by 0.2 to about 2 eV, so such a step can be far too slow. A larger ligand breaks down only by the one or two routes that a rough search with the learned potential PET-MAD found easiest, and takes H in one order. That choice matters: for one Ru precursor, adding other cycles' carbon fragments cut the growth 7 to 600 times, and the precursor's own deposition thousands of times.", "rates": "Harmonic transition-state theory, on the adsorbates' own modes less a saddle's lowest, with those under 50 cm⁻¹ raised to that, and ideal gases with their full entropy. There's no tunnelling, and equivalent paths count once. Diffusion and a molecule's landing in its adsorbed state are assumed to have no barrier. An atom joins or leaves a solid, with no barrier, as a bare adatom. On a flat face a lone one usually lies well above the solid, so the last ligand may leave more easily at a real step or island. A metal atom can also do so with one of the face's O, as at a kink, and in a further run with one halogen. Either can give etching, which may or may not be real. Where DFT's layers of a compound film's own elements, or of Al or Zn, gather into islands, atoms also pass straight between those and the solids, which can speed etching as well as growth, though a step's values are a lone adatom's. Other atoms first have to leave theirs.", "simulation": "Our own mean-field rate equations, with 15 sites a nm² and nothing fitted to measurements, ran from the clean face for up to 100 cycles. Residues can go on building up for thousands, so even a growth that isn't marked as still changing may later fall, or stop. By-products never return, one with a metal, Si or B but no C or H leaves no faster than its vapour pressure in that functional allows (where it isn't also a reactant, and the calculated solids and 100 Pa of O2 can make it up; RPBE's is often many powers of ten above the others', and can give false etching), and the face keeps its structure. In a cycle, residues stay on top and block the face, and a solid that their chemical potentials favour is only noted. The precursor was also run by itself, on the steps that all its cycles on this face share, and once more with its metal's carbides, nitrides, oxides and phosphides free to grow and one atomic layer of the film within reach. Any carbon of its own can also become graphite, with no barrier, in a third such run, and in no other. In those three its own O, and its N except on a nitride, are crowded as its other fragments are. No other solid has a surface of its own, so the model can miss the growth of an oxide that ends a real window. The cycles ended sooner only where they repeated exactly, or were very slow to integrate. Any others are marked as still changing if their deposit varied by over 5% plus 0.005 atoms a nm² in the last 30, unless they swing. A swing's mean can depend on the time steps. The metal and each calculated compound of the film's two elements can grow, with no barrier to nucleation or to mixing, though a bare metal atom reaches a compound only through its pure solid, and one atomic layer of the earlier film can react in each cycle, or in the whole of a reactant's run by itself. Many windows rest on that depth. Si or B that nothing takes up stays adsorbed, so its dose limits itself by assumption. Bare foreign adatoms that are under 1e-20 a site name no solid, unless the face also holds islands of them, or bare carbon chains.", "crowding": "A fragment's binding weakens as in DFT's layers of it, or of one with the same two or more atoms other than H, and steeply beyond the densest, which a small cell can make too sharp for a large ligand. Any other, and NH3, is raised by the layer's spreading pressure times its van der Waals footprint, and if it's volatile by at most its binding. Any attraction in DFT's layers is left out, unless single atoms gather into islands. A gas with a calculated vapour pressure counts as volatile above 1e-4 Pa, a sharp switch that can itself start or stop the growth. Only this cycle's own layers lend their curves, so another cycle on this face may crowd the same fragment differently. A molecule that may lie on top of the layer takes almost no room, so one that evaporates slowly can pile up past a layer. A metal complex's saddle is raised as its reactants are, and any other by the mean of its two sides. There are no hydrogen bonds between unlike species, so NH3 and H2O are hindered too much. In 5678 of our rev-vdW-DF2 calculations of a fragment or a saddle in a layer of another, made after this rule was chosen, the mean rise was 0.52 eV, and 0.80 eV by this rule, whose mean error was 0.50 eV (77% of the rises' mean size). 40% of those layers were of O, CO, Cl or F, and 75% on pure metals. A full layer can jam, since a step's products need their whole size in it, which can give a false lack of growth. Growth can be very sensitive to those sizes: making one residue 7% smaller cut one cycle's a hundredfold, and giving fragments that differ only in H their own sizes, in place of one, moved some onsets by over 200 K, in several functionals alike. The model also assumes that H crowds only H, that bare metal atoms crowd only each other, that a co-reactant's own O, N, halogen, Si, B, Al or Zn species crowd only each other (but for O beside a halide or oxide precursor), and that all the rest crowd each other. In DFT's layers those groups do crowd each other. The assumption stands in for a real layer's defects and for reactions on top of it, so the groups' amounts can add up to more than a real face holds. One further run has a single group. Where a layer was calculated in two cells, and its lone fragment binds more strongly in the wider one than in the narrower, that gain is left out, as is any smaller repulsion."}, "checks_against_measurements": ["This model missed our pass mark against published processes (70% of each outcome right, and temperatures within 50 K, better than guessing their median and 75% in order). So did an earlier version, whose cases guided its changes. It ran at its own doses, on flat faces, and is fitted to no case, but wasn't built blind to any. Growth counted, self-limited or not, at any temperature that the paper tried, unless one foreign solid stayed favoured. The figures are rev-vdW-DF2's. Its new cases are too few for a pass. Of 6 processes that grew the metal, it grew it in 3, but all of those are just old cases with one more dose. In 6 that grew an oxide or a nitride, it grew no metal, but nothing else either. For 7 precursors, its temperatures of decomposition were a mean 219 K from the published ones (42% of the absolute temperature; +162 K with its sign), or 120 K (23%; +40 K) if their carbon can become graphite, against 85 K for guessing their median. Many of the published ones are only upper bounds, and one is disputed. On the old cases, which are no test of the changes, it grew the metal in 19 of the 24 that did (RPBE in 4, and rev-vdW-DF2 in 2 if every adsorbate crowds every other), and wrongly in 3 of the 11 that didn't. It was off by 78 K (16%; +58 K) in 18 lowest reported temperatures of growth, against 47 K for guessing, and by 267 K (50%; +255 K) in 8 of decomposition, or 126 K (24%; +37 K) with graphite, against 86 K. Temperatures outside 50 to 650 °C count as those ends, and without graphite 9 of the 15 precursors didn't decompose below 650 °C. Most of the processes that grew the metal burn the ligands of Ru, Rh or Ir, and none confirms the model's growth from a chloride, or of a silicide or an aluminide.", "Against the tabulated enthalpies of 26 whole reactions of 12 precursors (halides, carbonyls and RuO₄), for each molecule of precursor, the mean absolute error was 1.57 eV (47% of the mean size) in rev-vdW-DF2, 1.59 (47%) in r²SCAN+rVV10, 1.94 (57%) in optB88-vdW and 1.76 (52%) in RPBE. Every one was too far uphill in every method, so the methods' spread doesn't show this error. VASP repeated three of them in all but RPBE, and was a further 0.05 to 0.36 eV uphill (2% to 13% of the error). In rev-vdW-DF2, 93 differences between them of over 0.3 eV (5.1 on average) were 15% off, and 95% had the right sign. So rev-vdW-DF2 missed our pass mark (0.5 eV and 15%). For 3 that burn two precursors' ligands, the mean absolute error was 5.53 eV (8.9% of the mean size) in rev-vdW-DF2, 4.46 (7.1%) in r²SCAN+rVV10, 5.67 (9.1%) in optB88-vdW and 4.88 (7.8%) in RPBE. So rev-vdW-DF2 missed our pass mark (the same).", "Against 15 barriers of small molecules on Ru, Rh, Ir and NiAl, derived from measurements (three are those of functionals that match molecular beams, one of them RPBE), the mean absolute error was 0.41 eV (46% of the mean size) in rev-vdW-DF2, 0.50 (55%) in r²SCAN+rVV10, 0.35 (39%) in optB88-vdW and 0.16 (18%) in RPBE. On average rev-vdW-DF2 put the 7 from the gas 0.56 eV (77%) too low, the 5 splittings on the surface 0.29 eV (31%) too low and the 3 recombinations 0.28 eV (22%) too high. In rev-vdW-DF2, 29 differences between them of over 0.2 eV (0.87 on average) were 58% off, and 86% had the right sign. So rev-vdW-DF2 missed our pass mark (0.2 eV and 25%, with differences under 50% off and 85% right in sign). RPBE met it. Trends between faces are barely tested. No measured case had a halogen, a precursor or a large ligand, or was on Mo or a silicide.", "Against 9 binding energies of H, O and small molecules on Ru, Rh and Ir, derived from measurements, the mean absolute error was 0.33 eV (29% of the mean size) in rev-vdW-DF2, 0.49 (43%) in r²SCAN+rVV10, 0.33 (29%) in optB88-vdW and 0.29 (25%) in RPBE. In rev-vdW-DF2, all of them were too strong. RPBE's error is mostly that of NH₃ and two alkanes, which it binds too weakly or not at all. In rev-vdW-DF2, 7 differences between them of over 0.2 eV (0.61 on average) were 25% off, and 100% had the right sign. So rev-vdW-DF2 missed our pass mark (0.2 eV and 25%, with differences under 50% off and 85% right in sign). Trends between faces are barely tested. No measured case had a halogen, a precursor or a large ligand, or was on Mo or a compound."], "this_network": {"fragments": 80, "steps": {"with a saddle": 117, "with no saddle on their lowest proposed path": 2, "with an estimated top": 1, "dropped, since a fragment of theirs falls apart by itself": 1}, "layers": 18}, "how_steps_are_given": "Each functional's list is the reaction energy and the barrier (electronic, in eV), and log10 of the rate constant per second at 200, 300 and 400 °C. All are for the bare face, and count from reactants that lie apart, so crowding changes them. A rate is the constant times each reactant's coverage, and a landing's is for one site at its dose's pressure. The bonds and the prefactor are rev-vdW-DF2's, and the prefactor goes with the electronic barrier at 300 °C. The lists of fastest steps rank only scissions, chosen transfers and desorption, and not additions or most other reverse steps, which may be faster.", "cycle": {"simulation": "rev-vdW-DF2's at 50 °C", "outcome": "unlimited growth, off the film's composition", "its last cycle's balance for each Ni atom, to two figures, without traces but with side reactions, which an endless supply of gas can make huge": "Ni(Me-amd)2(g) → Ni(s) + 2 CH3NC(CH3)NCH2(g) + 0.99 H2(g)", "doubt": "For its gases to leave at 50 °C, the model's crowding has to weaken their binding: CH3NC(CH3)NCH2's by at least 1.4 eV. On a real face they may stay, or react in another way.", "route": "One closed route along that cycle's net flows, for one unit of Ni. Others run beside it, so its net reaction needn't be the balance. On balance this route takes up no SiCl4 and H2.", "net": {"reaction": "Ni(Me-amd)2(g) → Ni(s) + 2 CH3NC(CH3)NCH2(g) + H2(g)", "electronic energy, and free energy at 200, 300 and 400 °C with each gas at 1 bar, in eV": {"rev-vdW-DF2": [1.84, 0.12, -0.17, -0.46], "r²SCAN+rVV10": [2.14, 0.43, 0.13, -0.16], "optB88-vdW": [1.84, 0.13, -0.17, -0.46], "RPBE": [1.48, -0.24, -0.53, -0.83]}, "agreement": "The functionals disagree on the sign at 300 °C, where they differ by up to 0.66 eV, or 264% of its mean size.", "by_other_methods": {"about": "Enthalpy at 298 K, partly from measurement. The gases and the solid's free atoms are in each method, in Gaussians, with rev-vdW-DF2's vibrations. The atoms condense by their elements' measured enthalpies of sublimation (CRC Handbook, 2000), and a compound forms from its elements in rev-vdW-DF2. It has no spin–orbit coupling, whose lowering of a heavy atom would put deposition further downhill. No rate or simulation uses it. Against the tabulated enthalpies of 12 reductions of gaseous halides and oxides by H₂, the mean absolute error was 0.46 eV (20% of the mean size) in ωB97M-V, 0.55 (23%) in ωB97M(2) and 0.35 (15%) in CCSD(T). So ωB97M-V missed our pass mark (0.5 eV and 15%). On the 26 reactions by which the slabs' methods were checked, the mean absolute error was 0.72 eV (21% of the mean size) in ωB97M-V, 0.85 (25%) in ωB97M(2) and 0.32 (9.4%) in CCSD(T). On the 3 that burn ligands, the mean absolute error was 1.68 eV (2.7% of the mean size) in ωB97M-V, 1.68 (2.7%) in ωB97M(2) and 0.32 (2.1%) in CCSD(T) (on the 1 that gave a value). No scored case had Rh or Ir. The double hybrid ωB97M(2) can break down on Ni and Co complexes: it gives 4.0 eV for Ni(CO)4 → Ni + 4 CO, over twice CCSD(T)'s 1.9. No scored case had Co.", "enthalpy_at_25_°C_eV": {"CCSD(T)": 1.85, "ωB97M-V": 1.36, "ωB97M(2)": 2.3}}}, "doses": [{"dose": "Ni(Me-amd)2", "sum": "Ni(Me-amd)2(g) → Ni(s) + 2 CH3NC(CH3)NCH2(g) + H2(g)", "steps": [{"step": "Ni(Me-amd)2(g) → Ni(Me-amd)2*", "rev-vdW-DF2": [-4.35, 0.0, 3.7, 3.7, 3.7], "r²SCAN+rVV10": [-4.62, 0.0, 3.7, 3.7, 3.7], "optB88-vdW": [-4.39, 0.0, 3.7, 3.7, 3.7], "RPBE": [-1.92, 0.0, 3.7, 3.7, 3.7]}, {"step": "Ni(Me-amd)2* → Ni(Me-amd)* + Me-amd*", "note": "Its lowest proposed path had no saddle. Any further barrier is the height of a pose on that path over the lowest one.", "rev-vdW-DF2": [-0.32, 0.0, 13.0, 13.1, 13.0], "r²SCAN+rVV10": [-0.47, 0.0, 13.0, 13.1, 13.1], "optB88-vdW": [-0.27, 0.0, 13.0, 13.1, 13.1], "RPBE": [-0.55, 0.0, 13.0, 13.1, 13.1], "log10_prefactor": 13.1}, {"step": "Ni(Me-amd)* → Ni* + Me-amd*", "rev-vdW-DF2": [0.11, 0.4, 8.8, 9.5, 10.0], "r²SCAN+rVV10": [0.2, 0.48, 7.9, 8.8, 9.4], "optB88-vdW": [0.05, 0.36, 9.2, 9.8, 10.3], "RPBE": [0.02, 0.26, 10.3, 10.7, 11.1], "bonds_at_the_saddle": "Ni–N 2.76 Å", "log10_prefactor": 13.0}, {"step": "Me-amd* → CH3NC(CH3)NCH2* + H*", "times": "2", "rev-vdW-DF2": [0.19, 0.84, 5.5, 6.8, 7.8], "r²SCAN+rVV10": [0.16, 0.83, 5.7, 7.0, 7.9], "optB88-vdW": [0.27, 0.96, 4.3, 5.8, 6.9], "RPBE": [0.27, 0.94, 4.5, 6.0, 7.1], "bonds_at_the_saddle": "C–H 1.55 Å", "log10_prefactor": 14.2}, {"step": "CH3NC(CH3)NCH2* → CH3NC(CH3)NCH2(g)", "times": "2", "rev-vdW-DF2": [2.77, 2.77, -9.8, -4.9, -1.4], "r²SCAN+rVV10": [3.11, 3.11, -13.5, -7.9, -4.0], "optB88-vdW": [2.75, 2.75, -9.6, -4.7, -1.3], "RPBE": [1.47, 1.47, 4.0, 6.5, 8.3], "log10_prefactor": 19.4}, {"step": "2 H* → H2*", "rev-vdW-DF2": [-0.04, 0.4, 9.3, 10.1, 10.7], "r²SCAN+rVV10": [-0.05, 0.37, 9.7, 10.4, 10.9], "optB88-vdW": [-0.09, 0.4, 9.4, 10.2, 10.7], "RPBE": [-0.01, 0.47, 8.7, 9.6, 10.2], "bonds_at_the_saddle": "H–H 1.59 Å", "log10_prefactor": 13.7}, {"step": "H2* → H2(g)", "rev-vdW-DF2": [0.58, 0.58, 9.0, 9.9, 10.6], "r²SCAN+rVV10": [0.73, 0.73, 7.4, 8.6, 9.5], "optB88-vdW": [0.52, 0.52, 9.7, 10.5, 11.1], "RPBE": [0.37, 0.37, 11.2, 11.7, 12.1], "log10_prefactor": 15.0}, {"step": "Ni* → Ni(s)", "reaction_energy_eV": {"rev-vdW-DF2": -0.06, "r²SCAN+rVV10": -0.2, "optB88-vdW": -0.02, "RPBE": 0.08}}]}]}, "competing_reactions": {"fastest_steps_of_each_reactant_and_ligand": {"Ni(Me-amd)2*": [{"step": "Ni(Me-amd)2* → Ni(Me-amd)* + Me-amd*", "values": "as above"}, {"step": "Ni(Me-amd)2* → Ni(CH3NC(CH3)NCH2)(Me-amd)* + H*", "rev-vdW-DF2": [0.15, 0.77, 5.9, 7.1, 7.9], "r²SCAN+rVV10": [-0.01, 0.77, 5.9, 7.1, 8.0], "optB88-vdW": [0.25, 0.86, 4.9, 6.3, 7.3], "RPBE": [0.19, 0.98, 3.6, 5.2, 6.3], "bonds_at_the_saddle": "C–H 1.74 Å", "log10_prefactor": 13.9}, {"step": "Ni(Me-amd)2* + H* → Ni(Me-amd)* + HMe-amd*", "note": "Its top is the highest of several saddles.", "rev-vdW-DF2": [-0.4, 0.89, 4.0, 5.6, 6.8], "r²SCAN+rVV10": [-0.53, 0.89, 4.0, 5.6, 6.8], "optB88-vdW": [-0.36, 0.88, 4.1, 5.7, 6.8], "RPBE": [-0.63, 0.76, 5.4, 6.7, 7.7], "bonds_at_the_saddle": "Ni–N 1.96 Å, N–H 1.43 Å", "log10_prefactor": 13.5}, {"step": "Ni(Me-amd)2* → Ni(Me-amd)2(g)", "rev-vdW-DF2": [4.35, 4.35, -24.0, -16.1, -10.6], "r²SCAN+rVV10": [4.62, 4.62, -26.9, -18.5, -12.6], "optB88-vdW": [4.39, 4.39, -24.4, -16.4, -10.8], "RPBE": [1.92, 1.92, 2.0, 5.3, 7.7], "log10_prefactor": 22.2}], "SiCl4*": [{"step": "SiCl4* → SiCl3* + Cl*", "rev-vdW-DF2": [-1.15, 0.4, 8.4, 9.1, 9.6], "r²SCAN+rVV10": [-1.18, 0.45, 7.9, 8.7, 9.3], "optB88-vdW": [-1.1, 0.44, 8.0, 8.8, 9.3], "RPBE": [-1.02, 0.5, 7.3, 8.2, 8.8], "bonds_at_the_saddle": "Si–Cl 2.08 Å", "log10_prefactor": 12.6}, {"step": "SiCl4* → SiCl4(g)", "rev-vdW-DF2": [0.95, 0.95, 6.8, 8.4, 9.4], "r²SCAN+rVV10": [1.14, 1.14, 4.7, 6.6, 8.0], "optB88-vdW": [0.99, 0.99, 6.4, 8.0, 9.1], "RPBE": [-0.09, 0.0, 13.0, 13.1, 13.1], "log10_prefactor": 16.7}], "H2*": [{"step": "H2* → 2 H*", "rev-vdW-DF2": [0.04, 0.44, 9.3, 10.0, 10.5], "r²SCAN+rVV10": [0.05, 0.41, 9.6, 10.2, 10.7], "optB88-vdW": [0.09, 0.48, 8.9, 9.6, 10.2], "RPBE": [0.01, 0.48, 8.9, 9.7, 10.2], "bonds_at_the_saddle": "H–H 1.59 Å", "log10_prefactor": 13.9}, {"step": "H2* → H2(g)", "values": "as above"}], "Me-amd*": [{"step": "Me-amd* → CH3NC(CH3)NCH2* + H*", "values": "as above"}]}, "the_precursor_alone": {"about": "One dose and purge of the precursor on the clean face at 400 °C, in rev-vdW-DF2's simulation.", "gases_given_off_less_taken_up_per_nm2": {"H2(g)": 240000, "CH3NC(CH3)NCH2(g)": 210000, "Ni(Me-amd)2(g)": -130000, "HCN(g)": 110000, "C2H2(g)": 53000, "C2H4(g)": 2600, "HMe-amd(g)": 32}, "left_on_each_nm2": {"C2*": 3.9, "Ni*": 3.9}, "one_of_its_routes": "Ni(Me-amd)2(g) → Ni(s) + 2 CH3NC(CH3)NCH2(g) + H2(g)", "steps": [{"step": "Ni(Me-amd)2(g) → Ni(Me-amd)2*", "values": "as above"}, {"step": "Ni(Me-amd)2* → Ni(Me-amd)* + Me-amd*", "values": "as above"}, {"step": "Ni(Me-amd)* → Ni* + Me-amd*", "values": "as above"}, {"step": "Me-amd* → CH3NC(CH3)NCH2* + H*", "times": "2", "values": "as above"}, {"step": "CH3NC(CH3)NCH2* → CH3NC(CH3)NCH2(g)", "times": "2", "values": "as above"}, {"step": "2 H* → H2*", "values": "as above"}, {"step": "H2* → H2(g)", "values": "as above"}, {"step": "Ni* → Ni(s)", "values": "as above"}]}, "by_thermodynamics": {"about": "Each reactant's most favourable overall reaction by itself or with the film, whatever its rate, among the calculated solids and this network's gases, by rev-vdW-DF2's free energy at 300 °C.", "Ni(Me-amd)2": {"reaction": "15 Ni2Si(s) + Ni(Me-amd)2(g) → Ni31Si12(s) + Si3N4(s) + 7/2 C(s) + 9/2 CH4(g)", "electronic energy, and free energy at 200, 300 and 400 °C with each gas at 1 bar, in eV": {"rev-vdW-DF2": [-8.43, -10.27, -10.58, -10.87], "r²SCAN+rVV10": [-9.16, -11.0, -11.3, -11.6], "optB88-vdW": [-9.36, -11.19, -11.5, -11.8], "RPBE": [-7.14, -8.97, -9.28, -9.58]}, "agreement": "The functionals agree on the sign at 300 °C, where they differ by up to 2.22 eV, or 21% of its mean size."}, "SiCl4": "none", "H2": "none"}, "decomposition_in_the_gas": {"method": "Single points in Gaussian bases in our DFT code, on PBE0-D3(BJ) structures, for the single steps that a search with the learned potential OrbMol-v2 found likeliest. Saddles have transition-state theory's rates, and bonds that break without one a ceiling, from rejoining at every collision. The rates are for 10 Pa of the vapour in 100 Pa of N2, and are forward ones alone, so less is lost where the products rejoin. Surfaces, chains and routes of several steps aren't counted, and can be far faster. Against 5 measured rates of silanes' and aluminium alkyls' eliminations at high pressure, the rates were off by a mean factor of 18.1 in ωB97M-V, 19.8 in PBE0-D3(BJ) and 86.0 in r²SCAN-D4. As free-energy barriers, in ωB97M-V, 8 differences between them of over 0.2 eV (0.68 on average) were 29% off, and 100% had the right sign. So ωB97M-V missed our pass mark (tenfold, with differences under 50% off and 85% right in sign). No transition metal's rate was checked, nor the slowing at low pressure. These rates aren't in the simulation.", "Ni(Me-amd)2": {"fastest_at_400_°C": "Ni(Me-amd)2 → NiH(Me-amd) + CH3NC(CH3)NCH2", "doubts": ["Some of these results are doubtful; see the notes after them."], "log10 of a ceiling on the calculated channels' forward rate per second at 200, 300 and 400 °C": {"ωB97M-V": [-7.4, -2.3, 1.3], "PBE0-D3(BJ)": [-8.8, -3.4, 0.4], "r²SCAN-D4": [-7.5, -3.5, -0.3], "ωB97M(2)": [-10.5, -4.7, -1.8], "CCSD(T)": [-9.3, -5.1, -1.8]}, "notes_on_the_results": {"doubts": ["The fastest channel, Ni(Me-amd)2 → NiH(Me-amd) + CH3NC(CH3)NCH2, needs a change of spin, so its real rate may be lower by many powers of ten.", "ωB97M-V's energy of Ni(Me-amd)2 → NiH(Me-amd) + CH3NC(CH3)NCH2 is 43 kJ/mol below CCSD(T)'s 326 (both electronic), so the main value is unsure.", "The energy of Ni(Me-amd)2 → NiH(Me-amd) + CH3NC(CH3)NCH2 by ωB97M(2) lies 43 kJ/mol outside the other functionals' 283 to 305 (all electronic). Either side may be wrong."]}}, "SiCl4": {"fastest_at_400_°C": "SiCl4 → SiCl3 + Cl", "log10 of a ceiling on the calculated channels' forward rate per second at 200, 300 and 400 °C": {"ωB97M-V": [-33.7, -25.2, -19.3], "PBE0-D3(BJ)": [-31.8, -23.6, -18.0], "r²SCAN-D4": [-31.6, -23.5, -17.9], "ωB97M(2)": [-33.3, -24.9, -19.1], "CCSD(T)": [-32.7, -24.4, -18.6]}}, "H2": {"fastest_at_400_°C": "H2 → 2 H", "log10 of a ceiling on the calculated channels' forward rate per second at 200, 300 and 400 °C": {"ωB97M-V": [-39.8, -31.6, -25.8], "PBE0-D3(BJ)": [-38.0, -30.1, -24.5], "r²SCAN-D4": [-39.4, -31.3, -25.6], "ωB97M(2)": [-39.8, -31.6, -25.8], "CCSD(T)": [-40.2, -31.9, -26.1]}}}}, "simulated_growth": {"about": "Simulated every 25 °C. Growth is the metal's atoms a nm² in the last cycle, and counts from 0.15. It's unlimited, as in chemical vapour deposition, if it's over 30 or if a dose of the precursor by itself still deposits over a quarter as much after 200 to 1,900 s of it, on the shared steps, which lack any traps or routes that this cycle's add. That deposit may then still be changing, by tenfold or more. What one reactant deposits otherwise is named at about that share, and etching is a net loss of the metal. Such rates assume an endless supply of gas. Self-limited growth needn't be saturated, since the cycle may clear the residues that stop a reactant by itself. A window is where growth is self-limited, the metal's share of the deposit is within 9 at.% of the film's, the precursor doesn't go on depositing with its residues, and no foreign solid is named. One is named only if it's favoured at the end of every dose (in unlimited growth, of the precursor's), among the elements and the incomplete set of compounds, nearly all binary, that were calculated. The face also has to hold over one atom a nm² of each of its foreign elements, even if only in whole ligands, so a solid may be favoured within a window too. Of several, the one that gains most for each of its atoms is named, though another may be more stable. All four functionals put every checked deposition from a halide, a carbonyl or RuO4 too far uphill, by about half of its enthalpy's mean size, so a lack of growth, or etching, may be false even where they agree.", "doubt": "Any metal from the precursor by itself grows at this compound face's rates, though it would soon cover the face, so such growth may be false. As the precursor lands, a ligand already lets go of much of its hold on the metal, so its binding includes that, and its first barriers aren't those of the whole molecule. Whether a search finds such a form is partly chance, and can make similar precursors' binding differ by over 2 eV. The precursor's carbon has no sink in the model's main runs, so any that stays shuts the face, and limits the growth by assumption. A lack of deposition by the precursor alone, or a window's upper end, is therefore no sign that it's stable. In the other limit, if its carbon can also become graphite with no barrier, which may be too easy, the precursor alone first goes on depositing at 50 °C in rev-vdW-DF2. Only bare C atoms and chains become graphite, so any other fragments can jam the face, and delay that by over 100 K.", "rev-vdW-DF2": {"outcomes": {"50 to 75 °C": "unlimited growth, off the film's composition", "100 to 175 °C": "unlimited growth, off the film's composition, with solid Si3N4 favoured", "200 to 650 °C": "unlimited growth, off the film's composition, with solid C favoured"}, "°C": [100, 150, 200, 250, 300, 350, 400], "Ni in a cycle": [1300, 38000, 160000, 150000, 140000, 140000, 130000], "Si in a cycle": [0.03, 0.38, 0.57, 1.0, 1.5, 1.7, 1.7], "Ni from the precursor alone, with no sink for its carbon": [930, 21000, 160000, 150000, 140000, 140000, 130000], "Ni from the precursor alone, if its residues can form solids, and its carbon graphite, with no barrier": [930, 38000, 160000, 150000, 140000, 140000, 130000], "C left in broken ligands by its first dose": [17, 12, 8.3, 8.5, 8.1, 7.8, 7.8]}, "r²SCAN+rVV10": {"outcomes": {"50 to 100 °C": "unlimited growth, off the film's composition", "125 to 200 °C": "unlimited growth, off the film's composition, with solid Si3N4 favoured", "225 to 650 °C": "unlimited growth, off the film's composition, with solid C favoured"}, "°C": [100, 150, 200, 250, 300, 350, 400], "Ni in a cycle": [30, 1300, 15000, 86000, 130000, 130000, 130000], "Si in a cycle": [0.025, 0.35, 0.57, 0.76, 1.2, 1.6, 1.8], "Ni from the precursor alone, with no sink for its carbon": [56, 170, 15000, 86000, 130000, 130000, 130000], "Ni from the precursor alone, if its residues can form solids, and its carbon graphite, with no barrier": [56, 280, 15000, 86000, 130000, 130000, 130000], "C left in broken ligands by its first dose": [16, 12, 8.1, 8.1, 8.8, 8.9, 8.5]}, "optB88-vdW": {"outcomes": {"50 to 100 °C": "unlimited growth, off the film's composition", "125 to 150 °C": "unlimited growth, off the film's composition, with solid Si3N4 favoured", "175 to 650 °C": "unlimited growth, off the film's composition, with solid C favoured"}, "°C": [100, 150, 200, 250, 300, 350, 400], "Ni in a cycle": [500, 8400, 76000, 150000, 140000, 140000, 130000], "Si in a cycle": [0.0097, 0.21, 0.64, 1.2, 1.6, 1.8, 1.8], "Ni from the precursor alone, with no sink for its carbon": [500, 8400, 76000, 150000, 140000, 140000, 130000], "Ni from the precursor alone, if its residues can form solids, and its carbon graphite, with no barrier": [500, 8400, 76000, 150000, 140000, 140000, 130000], "C left in broken ligands by its first dose": [18, 11, 5.0, 5.0, 4.6, 4.5, 4.6]}, "RPBE": {"outcomes": {"50 to 225 °C": "unlimited growth, off the film's composition", "250 to 275 °C": "unlimited growth, off the film's composition, with solid C favoured", "300 to 650 °C": "unlimited growth, off the film's composition"}, "°C": [100, 150, 200, 250, 300, 350, 400], "Ni in a cycle": [1900, 28000, 160000, 150000, 140000, 140000, 130000], "Si in a cycle": [0, 0, 0, 0, 0, 0.014, 0.034], "Ni from the precursor alone, with no sink for its carbon": [1900, 28000, 160000, 150000, 140000, 140000, 130000], "Ni from the precursor alone, if its residues can form solids, and its carbon graphite, with no barrier": [1900, 28000, 160000, 150000, 140000, 140000, 130000], "C left in broken ligands by its first dose": [0.17, 0, 0, 0, 0, 0, 0]}, "rev-vdW-DF2, if every adsorbate crowds every other": {"50 to 75 °C": "unlimited growth, off the film's composition", "100 to 150 °C": "unlimited growth, off the film's composition, with solid Si3N4 favoured", "175 to 250 °C": "unlimited growth, off the film's composition", "275 to 650 °C": "unlimited growth, off the film's composition, with solid C favoured"}, "rev-vdW-DF2, if a metal atom can join or leave the film with one halogen, as at a kink": {"50 to 75 °C": "unlimited growth, off the film's composition", "100 to 175 °C": "unlimited growth, off the film's composition, with solid Si3N4 favoured", "200 to 650 °C": "unlimited growth, off the film's composition, with solid C favoured"}}, "one_simulated_cycle": {"about": "Cycle 100 of rev-vdW-DF2's simulation at 50 °C, on each nm². Only the largest amounts are given.", "doses": [{"dose": "Ni(Me-amd)2", "gases_given_off_less_taken_up": {"CH3NC(CH3)NCH2(g)": 160, "Ni(Me-amd)2(g)": -82, "H2(g)": 82, "HMe-amd(g)": 0.018}, "left_after_its_purge": {"CH3NC(CH3)NCH2*": 3.9, "NiCl2*": 3.1, "Ni*": 2.0, "NiCl*": 0.76, "CH3CNC*": 0.17}, "change_in_solids": {"Ni(s)": 82}}, {"dose": "SiCl4", "gases_given_off_less_taken_up": {"H2(g)": 0.1, "CH3NC(CH3)NCH2(g)": 0.033}, "left_after_its_purge": {"CH3NC(CH3)NCH2*": 3.8, "NiCl2*": 3.1, "Ni*": 2.0, "NiCl*": 0.75, "CH3CNC*": 0.17, "CH2NC(CH3)NC*": 0.091}, "change_in_solids": {}}, {"dose": "H2", "gases_given_off_less_taken_up": {"H2(g)": -1.2, "HMe-amd(g)": 1.1}, "left_after_its_purge": {"NiCl2*": 3.1, "CH3NC(CH3)NCH2*": 2.8, "Ni*": 2.0, "NiCl*": 0.76, "CH3CNC*": 0.17}, "change_in_solids": {}}]}, "simulated_window_up_to_400_°C": {"rev-vdW-DF2": "none", "r²SCAN+rVV10": "none", "optB88-vdW": "none", "RPBE": "none", "agreement": "No functional has one.", "rev-vdW-DF2, if every adsorbate crowds every other": "none", "rev-vdW-DF2, if a metal atom can join or leave the film with one halogen, as at a kink": "none"}}